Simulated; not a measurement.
{"material": "amorphous Nb₅₈Si₁₉Ti₁₆Ge₇ oxide", "family": "optical oxide films and glasses", "design": {"base": "Nb", "second": "Ge", "second_percent": 7, "third": "Ti", "third_percent": 16, "fourth": "Si", "fourth_percent": 19}, "nominal_atomic_percent": {"Ge": 2.13, "Nb": 17.63, "O": 69.6, "Si": 5.78, "Ti": 4.86}, "method": "One cell of this glass, which learned potentials quenched from the melt and DFT then relaxed. One cell's values scatter about the glass's. Springs kept the hot anions from pairing. So fast a quench leaves more disorder than a real glass has, and the composition may really crystallise or unmix. VASP then calculated the cells in r²SCAN+rVV10 at one k-point, without spin. A cell counts as relaxed if no force is over 0.15 eV/Å. A learned potential proposes how the ions follow a strain or a field, and directions in which it slides are pinned. That can leave one cell's modulus a fifth too high. The moduli are Voigt's averages, an upper bound. Neighbours are counted within 1.32 times the cation's usual distance to its three nearest anions, and their means are over the cations. The mean bond length averages each kind of bond's median. The formation energy is from the elements' crystals and molecules, whose runs had their own cutoff and k-meshes, with no correction. The electrons' responses are plain r²SCAN's. The spectrum is of independent electrons on a finer mesh, with the empty bands raised by HSE06's shift. Tauc's line is fitted where α is 30,000 to 200,000 per cm, and no gap is given where it ends well below the cells' lowest transitions. The index is at 633 nm, from ε∞ in a finite field, with that spectrum's dispersion.", "check_against_measurements": {"summary": "Against measurements on dense films and bulk glasses of oxides and oxynitrides, this method's mean error, and its root-mean-square error in a change, were: density 1% low and 5% (45 cases); Young's modulus 18% low and 21% (29 cases); index 1% high and 3% (34 cases); dielectric constant κ 3% low and 37% (76 cases); Tauc gap 13% low and 23% (31 cases, and 1 with no value). Over amorphous materials of all sorts, they were 1% high and 2% for 50 bond lengths, and 1% high and 13% for 53 coordination numbers. No formation energy or thermal conductivity was compared.", "properties": {"density": {"bar": "met", "least_change_taken_as_resolved": "12%"}, "Young's modulus": {"bar": "missed, with an error in a change of 21% (23% among films), against a bar of 11% and 64% for predicting no change", "least_change_taken_as_resolved": "26%"}, "refractive index": {"bar": "missed, with an error in a change of 4.1% among films, against a bar of 3.5% and 19% for predicting no change", "least_change_taken_as_resolved": "7%"}, "dielectric constant κ": {"bar": "missed, with an error in a change of 37% (45% among films), against a bar of 15% and 90% for predicting no change", "least_change_taken_as_resolved": "57%"}, "Tauc gap": {"bar": "missed, with an error in a change of 23%, against a bar of 9% and 39% for predicting no change", "least_change_taken_as_resolved": "26%"}, "mean bond length": {"bar": "missed, with an error in a change of 2.7% among films, against a bar of 2% and 22% for predicting no change", "least_change_taken_as_resolved": "4%"}, "mean coordination number": {"bar": "missed, with an error in a change of 13% (15% among films), against a bar of 10% and 69% for predicting no change", "least_change_taken_as_resolved": "17%"}}}, "atoms_in_the_cell": {"Ge": 2, "Nb": 18, "O": 71, "Si": 6, "Ti": 5}, "density_g_per_cm3": 3.745, "youngs_modulus_gpa": 59.174, "mean_coordination": 4.839, "mean_bond_length_angstrom": 1.868, "formation_energy_ev_per_atom": -2.846, "bulk_modulus_gpa": 30.32, "shear_modulus_gpa": 25.187, "failures": [], "structure_from_the_learned_potential": {"cubic_cell_side_angstrom": 11.427, "positions_angstrom": {"Ge": [[4.593, 10.065, 6.661], [0.349, 5.63, 6.702]], "Nb": [[2.614, 2.798, 0.695], [0.532, 11.042, 0.54], [10.834, 2.434, 2.217], [0.614, 10.602, 8.341], [9.444, 6.452, 8.816], [11.019, 2.607, 7.5], [3.003, 8.005, 9.037], [10.079, 7.948, 4.866], [1.591, 10.216, 5.035], [7.335, 1.546, 3.083], [7.771, 9.261, 7.772], [4.227, 9.006, 3.359], [5.65, 4.36, 1.226], [6.621, 9.826, 1.533], [9.699, 3.523, 10.874], [5.678, 7.242, 6.344], [0.046, 5.658, 1.223], [3.485, 4.485, 5.788]], "O": [[10.36, 7.178, 0.945], [6.783, 3.202, 2.229], [2.31, 9.399, 3.513], [8.371, 10.846, 6.924], [10.884, 4.182, 6.275], [4.614, 11.28, 7.865], [11.323, 9.515, 4.889], [2.831, 1.872, 3.11], [4.011, 10.998, 2.139], [10.566, 9.791, 0.957], [0.588, 1.049, 7.708], [4.689, 7.885, 4.754], [1.882, 10.102, 6.894], [10.01, 4.256, 1.319], [10.413, 2.015, 0.218], [4.383, 2.02, 1.17], [8.828, 8.346, 6.071], [7.918, 2.98, 10.608], [1.458, 8.935, 9.188], [6.246, 5.925, 1.57], [5.678, 4.149, 10.746], [10.581, 9.934, 7.783], [9.595, 8.504, 3.098], [8.94, 5.465, 10.226], [3.734, 4.492, 1.566], [1.069, 3.569, 1.5], [11.317, 6.114, 8.402], [10.081, 2.998, 9.026], [11.413, 4.704, 10.712], [4.602, 5.824, 6.788], [4.03, 8.486, 7.453], [6.904, 1.533, 6.957], [1.976, 9.92, 0.665], [0.172, 11.182, 10.163], [0.384, 2.763, 3.838], [1.822, 1.2, 0.371], [4.947, 8.803, 1.44], [5.446, 1.321, 3.533], [6.779, 10.16, 9.005], [1.104, 3.703, 8.292], [3.404, 7.356, 2.595], [1.763, 6.063, 0.626], [6.152, 9.712, 3.334], [6.782, 7.498, 7.844], [3.45, 5.045, 4.091], [5.839, 1.671, 9.737], [6.896, 6.328, 5.269], [5.794, 10.604, 11.39], [3.833, 10.356, 5.123], [2.602, 6.216, 9.199], [2.367, 2.903, 5.566], [8.985, 8.238, 8.999], [9.573, 1.737, 6.579], [8.122, 8.8, 1.015], [0.072, 7.109, 5.857], [2.657, 3.608, 10.479], [1.336, 0.603, 4.827], [6.195, 9.369, 6.37], [3.674, 11.181, 10.316], [9.158, 2.295, 2.942], [2.058, 5.476, 6.542], [0.785, 5.867, 2.918], [7.445, 0.2, 1.844], [6.645, 3.734, 8.287], [8.771, 5.653, 7.305], [9.51, 6.082, 4.45], [4.966, 3.29, 6.237], [7.926, 0.766, 4.695], [7.513, 3.665, 5.667], [3.927, 8.513, 10.511], [0.002, 0.664, 2.146]], "Si": [[9.675, 8.56, 1.494], [6.504, 3.142, 9.794], [1.756, 2.082, 4.337], [4.199, 1.129, 2.536], [8.226, 0.872, 6.283], [6.462, 3.084, 6.79]], "Ti": [[3.836, 10.043, 0.264], [1.493, 4.771, 9.632], [2.644, 5.844, 2.401], [8.345, 5.302, 5.556], [5.364, 11.384, 9.57]]}}, "structure_relaxed_by_dft": {"cubic_cell_side_angstrom": 11.423, "positions_angstrom": {"Ge": [[4.557, 10.068, 6.649], [0.354, 5.627, 6.722]], "Nb": [[2.622, 2.801, 0.705], [0.529, 11.046, 0.549], [10.826, 2.437, 2.222], [0.683, 10.62, 8.346], [9.433, 6.454, 8.814], [11.02, 2.598, 7.475], [3.031, 7.977, 9.032], [10.059, 7.952, 4.874], [1.593, 10.213, 5.029], [7.329, 1.552, 3.102], [7.722, 9.254, 7.779], [4.216, 9.01, 3.338], [5.648, 4.361, 1.245], [6.622, 9.854, 1.522], [9.698, 3.5, 10.857], [5.657, 7.232, 6.326], [0.04, 5.642, 1.218], [3.485, 4.479, 5.783]], "O": [[10.338, 7.161, 0.932], [6.783, 3.211, 2.259], [2.298, 9.374, 3.506], [8.383, 10.836, 6.97], [10.874, 4.183, 6.278], [4.593, 11.294, 7.848], [11.323, 9.503, 4.922], [2.836, 1.898, 3.115], [3.994, 10.999, 2.158], [10.577, 9.771, 0.94], [0.633, 1.066, 7.677], [4.698, 7.896, 4.735], [1.951, 10.118, 6.88], [10.003, 4.238, 1.322], [10.419, 1.992, 0.222], [4.398, 2.019, 1.181], [8.793, 8.356, 6.069], [7.919, 2.953, 10.588], [1.503, 8.926, 9.178], [6.214, 5.933, 1.613], [5.698, 4.173, 10.757], [10.663, 9.939, 7.765], [9.615, 8.505, 3.094], [8.949, 5.439, 10.218], [3.725, 4.479, 1.557], [1.069, 3.576, 1.501], [11.309, 6.121, 8.419], [10.099, 2.976, 9.023], [11.406, 4.685, 10.714], [4.587, 5.82, 6.802], [4.025, 8.472, 7.434], [6.901, 1.527, 6.965], [1.974, 9.909, 0.683], [0.204, 11.199, 10.159], [0.388, 2.775, 3.836], [1.838, 1.191, 0.406], [4.934, 8.821, 1.436], [5.445, 1.318, 3.563], [6.715, 10.146, 9.01], [1.099, 3.728, 8.273], [3.401, 7.344, 2.577], [1.763, 6.044, 0.613], [6.152, 9.724, 3.315], [6.758, 7.481, 7.833], [3.455, 5.032, 4.078], [5.791, 1.698, 9.734], [6.893, 6.305, 5.272], [5.756, 10.641, 11.395], [3.833, 10.363, 5.088], [2.618, 6.19, 9.197], [2.35, 2.906, 5.587], [8.967, 8.245, 8.98], [9.571, 1.725, 6.58], [8.116, 8.812, 1.005], [0.04, 7.106, 5.88], [2.657, 3.595, 10.474], [1.333, 0.603, 4.813], [6.178, 9.376, 6.371], [3.641, 11.148, 10.274], [9.161, 2.287, 2.966], [2.064, 5.493, 6.527], [0.777, 5.863, 2.911], [7.432, 0.225, 1.834], [6.647, 3.738, 8.279], [8.768, 5.669, 7.29], [9.506, 6.089, 4.433], [4.975, 3.296, 6.218], [7.922, 0.745, 4.705], [7.53, 3.643, 5.656], [3.955, 8.496, 10.506], [11.417, 0.654, 2.155]], "Si": [[9.668, 8.553, 1.484], [6.497, 3.152, 9.789], [1.757, 2.087, 4.342], [4.205, 1.133, 2.554], [8.221, 0.854, 6.294], [6.469, 3.081, 6.781]], "Ti": [[3.811, 10.025, 0.251], [1.494, 4.765, 9.634], [2.639, 5.833, 2.396], [8.352, 5.293, 5.54], [5.334, 11.398, 9.56]]}}, "run_times": ["melt and quench on the learned potential PET-MAD-S 1.6 (with VASP's single points, to correct its pressure), 6 runs (102 atoms): 9,951 to 10,671 s each on 4 vCPUs (AMD EPYC).", "r²SCAN+rVV10 relaxation in VASP, 6 runs (102 atoms): 835 to 2,913 s each on 16 vCPUs (AMD EPYC).", "r²SCAN response to a field in VASP, 4 runs (102 atoms): 3,855 to 4,767 s each on 16 vCPUs (AMD EPYC, Intel Xeon).", "r²SCAN+rVV10 force constants in VASP, 4 runs (102 atoms): 1,098 to 3,344 s each on 16 vCPUs (AMD EPYC, Intel Xeon).", "r²SCAN+rVV10 elastic constants in VASP, 5 runs (102 atoms): 2,177 to 3,557 s each on 16 vCPUs (AMD EPYC).", "HSE06 levels in VASP, 4 runs (102 atoms): 298 to 658 s each on 16 vCPUs (AMD EPYC, Intel Xeon).", "r²SCAN optical spectrum in VASP, 4 runs (102 atoms): 1,323 to 2,248 s each on 16 vCPUs (AMD EPYC).", "r²SCAN response to a field in VASP (again, by damped steps, as the Born charges had missed their sum rule), 2 runs (102 atoms): 5,689 to 7,354 s each on 16 vCPUs (AMD EPYC).", "r²SCAN+rVV10 elastic constants in VASP, with no result: 4,360 s on 16 vCPUs (AMD EPYC)."]}